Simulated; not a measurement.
{"formula": "AcBr2F", "space_group": "R3m", "property": "orbital make-up of the electronic states", "method": {"name": "r²SCAN+rVV10, with Löwdin's projections of the states", "program": "our DFT code", "known_error": "In our tests on 61 crystals, our DFT code and VASP agreed within 0.05 eV on a centre and 1 point on a share nine times in ten, but another choice of orbitals often changes a share by 10 to 60% of itself, and typically moves a centre by 0.1 eV, or by 0.3 for an early metal's d and 0.7 for a metal's p."}, "notes": ["Our DFT code projects the states on free atoms' orbitals, made orthogonal by Löwdin's method, and our own script averages over energy, so counts and shares are approximate.", "A shell's centre is the mean energy of the middle 80% of its filled states, over all its element's atoms, and its marks are the means around their 10% and 90% points. Its count includes its share of the bonds, so a formally empty shell has one too.", "What a shell has below the lowest energy that is counted, as in the 2s bands of N, O and F, is left out, so its count can be short.", "Energies are from the valence-band top, and states are counted down to −12 eV. A shell may have gaps between its marks, so its centre is a mean and needn't be a level. Weight in a distant band can pull a mark far out, and the centre too.", "The shares of the highest filled and the lowest empty state are means over any states that are degenerate with them. Those within 0.3 eV can differ, since a flatter band nearby can outweigh that state.", "The rest of the states lies in shells that aren't named, such as most elements' outer s, or in no orbital, as between the atoms. Most metals' empty p shells aren't projected on, so their neighbours' counts and shares take in part of that weight.", "The d shell of Ac is wide enough to take in part of the neighbours' states, so its weight in the filled states can be too high.", "The f shell of Ac is empty in the free atom, so its count is mixed in from other states, and its weight in the filled states depends much on the projection.", "r²SCAN puts the empty f levels of Ac too low, so their share of the lowest empty states can be too high.", "These states are calculated without spin–orbit coupling, which would split Br 4p.", "The remaining notes are on the crystal's structure and ground state.", "The gap of a halide in r²SCAN+rVV10 is typically 25 to 35% too narrow, by our tests.", "With spin–orbit coupling a gap in r²SCAN+rVV10 is usually too narrow, so it needn't be nearer the real one than the gap without."], "structure": {"cell": {"a": 4.359, "c": 20.983}, "sites": [["Ac", "3a", 0, 0, 0], ["Br", "3a", 0, 0, 0.2384], ["Br", "3a", 0, 0, 0.428], ["F", "3a", 0, 0, 0.6665]], "relaxed_in": "r²SCAN+rVV10", "starting_structure": "a calculated one from the Alexandria database"}, "values": {"filled_shells": {"Ac 6d": {"electrons_per_atom": 1.1, "centre_eV": -2.35, "lower_mark_eV": -4.6, "upper_mark_eV": -0.8}, "Ac 5f": {"electrons_per_atom": 0.4, "centre_eV": -2.03, "lower_mark_eV": -4.5, "upper_mark_eV": -0.6}, "Br 4p": {"electrons_per_atom": 5.3, "centre_eV": -1.06, "lower_mark_eV": -1.8, "upper_mark_eV": -0.5}, "F 2p": {"electrons_per_atom": 5.4, "centre_eV": -4.2, "lower_mark_eV": -4.7, "upper_mark_eV": -3.0}}, "shares_within_0.3_eV_of_the_valence_band_top_percent": {"Br 4p": 92, "F 2p": 3, "Ac 5f": 2, "Ac 6d": 1, "the rest": 2}, "shares_within_0.3_eV_of_the_conduction_band_bottom_percent": {"Ac 6d": 64, "Ac 5f": 6, "Br 4p": 5, "the rest": 26}, "shares_of_the_highest_filled_state_percent": {"Br 4p": 93, "F 2p": 3, "Ac 5f": 2, "the rest": 2}, "shares_of_the_lowest_empty_state_percent": {"Ac 6d": 64, "Ac 5f": 6, "Br 4p": 3, "the rest": 27}}, "ground_state": {"method": "r²SCAN+rVV10", "program": "our DFT code", "energy_above_hull_meV_per_atom": 14, "magnetic_order": "none"}, "notes_on_the_results": {"notes": ["The remaining notes are on the crystal's structure and ground state.", "The crystal's relaxation began in space group Cm with 4 atoms in the primitive cell, and ended within 0.03 Å of the higher symmetry of space group R3m."]}, "run_times": {"this_property": ["Our DFT code, r²SCAN+rVV10 single point with density of states (4 atoms, 196 k-points, 2,048-point k-mesh for the density of states): 18 s on 16 vCPUs (AMD EPYC)."]}}